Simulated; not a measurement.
{"step": "NH3* + F* → NH2* + HF*", "face": "Mo₅Si₃(110)", "about": "Part of a network of reactions for the thermal atomic layer deposition of Mo5Si3 on itself. The slab was cut from the crystal at rev-vdW-DF2's lattice (a = 9.661, c = 4.905 Å), and is 6.8 Å thick, with its lowest 39% of atoms held and Si outermost. In rev-vdW-DF2 it had the lowest surface energy of 18 endings of 3 low-index faces that aren't polar, each in its smallest cell, at chemical potentials midway between those of the film's equilibria with its two neighbouring solids. In rev-vdW-DF2's tests of this slab with Cl, CO and an adatom, a finer k-mesh than the energies' moved an energy of adsorption by up to 0.01 eV (0.7%), a wider cell (where the site was the same) by 0.010 eV (0.5%), and more held layers by 0.11 eV (5.8%), where the percentages are of those energies' mean size.", "method": "Plane-wave PAW DFT in our DFT code. rev-vdW-DF2 made the structures and vibrations, from starts that learned potentials proposed, and r²SCAN+rVV10, optB88-vdW and RPBE are single points on those structures. optB88-vdW is close kin to rev-vdW-DF2, so their agreement shows little, and RPBE has no dispersion, so it binds large fragments too weakly. A star marks what is adsorbed. Each fragment is alone in its cell on a clean face, where a film that grows is crowded and rough. Energies are electronic, with no zero-point energy unless they say so. The slab is Mo30Si24, with its lowest 21 atoms held, in a cell of 1.01 nm² by 22.5 Å, with a dipole correction. Its k-mesh is 2×2 shifted for structures and 3×3 for energies, which are extrapolated from a Gaussian smearing of 0.2 eV. Each energy had a search for lower electronic states. rev-vdW-DF2's also tested for a magnet, and the other methods have spin only where it found one. Wavenumbers are with the slab held still, so by the reduced mass the stretch of a bond to one of its atoms is too low, by up to about half where that atom is much the lighter. Reactants and products are each at their lowest found, and apart, from runs that aren't among those timed here. Atoms count as bonded within 1.22 times the sum of their covalent radii plus 0.1 Å, and hollows of different stacking aren't told apart.", "search": "The learned potential PET-MAD began 18 scans and 40 guesses with the bonds half made, and refined the lowest, which it also tried at 24 other places. Another learned potential climbed from 32 copies of the lowest tops. DFT tried 3 of the lowest paths, and a lower one may exist. Moves between sites and conformers are taken to be faster than the step. One calculator jumped between all these structures, which is the likely cause of any warning on its trajectory's energy.", "known_errors": ["Against 15 barriers of small molecules on Ru, Rh, Ir and NiAl, derived from measurements (three are those of functionals that match molecular beams, one of them RPBE), the mean absolute error was 0.41 eV (46% of the mean size) in rev-vdW-DF2, 0.50 (55%) in r²SCAN+rVV10, 0.35 (39%) in optB88-vdW and 0.16 (18%) in RPBE. On average rev-vdW-DF2 put the 7 from the gas 0.56 eV (77%) too low, the 5 splittings on the surface 0.29 eV (31%) too low and the 3 recombinations 0.28 eV (22%) too high. In rev-vdW-DF2, 29 differences between them of over 0.2 eV (0.87 on average) were 58% off, and 86% had the right sign. So rev-vdW-DF2 missed our pass mark (0.2 eV and 25%, with differences under 50% off and 85% right in sign). RPBE met it. Trends between faces are barely tested. No measured case had a halogen, a precursor or a large ligand, or was on Mo or a silicide.", "A random 162 steps were searched again on PET-MAD alone, about three times as hard and from another seed. In rev-vdW-DF2 its top was over 0.1 eV lower (about 14% of a typical barrier) in 24, and that much higher in 11. Only 10 of the lower ones were converged saddles that lead to the products, and those were at most 0.5 eV lower.", "As a test of the program alone, VASP made r²SCAN+rVV10 single points on the same structures for 1099 steps of smaller fragments without spin. Its barriers differed from our DFT code's by a mean 0.004 eV (0.6% of their mean size), and by at most 0.03."], "outcome": "The top is a saddle that was converged on DFT's forces, with a negative curvature along its mode. DFT relaxations from its two sides gave the structures before and after it. Those could stop at 0.05 eV/Å, so either may be a shelf and no true minimum.", "top_above_the_reactants_eV": {"rev-vdW-DF2": 1.15, "r²SCAN+rVV10": 1.26, "optB88-vdW": 1.2, "RPBE": 1.28, "range": "0.13 eV, 11% of their mean size (0.11 eV without RPBE)"}, "reaction_energy_eV": {"rev-vdW-DF2": 0.62, "r²SCAN+rVV10": 0.75, "optB88-vdW": 0.65, "RPBE": 0.56, "range": "0.19 eV, 29% of their mean size (0.13 eV without RPBE)", "signs": "agree"}, "rates": {"about": "By transition-state theory, at kT/h over the highest in free energy of the top and the two sides, with no tunnelling, diffusion or count of equivalent paths. Where two fragments meet, a constant is per site, and is to be multiplied by both coverages. The adsorbate's atoms vibrate harmonically on a rigid slab, with imaginary modes and those under 50 cm⁻¹ raised to that, which understates the entropy of what is loosely bound.", "°C": [200, 300, 400], "forward": {"rev-vdW-DF2_zero_point_change_to_the_top_eV": -0.14, "rev-vdW-DF2_prefactor_over_the_top_at_300_°C_per_s": "7.3e+11", "log10_rate_constant_per_s": {"rev-vdW-DF2": [1.1, 2.9, 4.3], "r²SCAN+rVV10": [-0.1, 2.0, 3.4], "optB88-vdW": [0.6, 2.5, 3.9], "RPBE": [-0.3, 1.9, 3.3], "range": [1.4, 1.0, 1.0], "range_without_RPBE": [1.2, 0.9, 0.9]}}, "backward": {"rev-vdW-DF2_zero_point_change_to_the_top_eV": -0.06, "rev-vdW-DF2_prefactor_over_the_top_at_300_°C_per_s": "2.2e+11", "log10_rate_constant_per_s": {"rev-vdW-DF2": [6.4, 7.2, 7.8], "r²SCAN+rVV10": [6.5, 7.3, 7.9], "optB88-vdW": [6.1, 7.0, 7.6], "RPBE": [4.4, 5.5, 6.4], "range": [2.1, 1.8, 1.5], "range_without_RPBE": [0.4, 0.3, 0.3]}}}, "in_rev-vdW-DF2": {"apart": {"NH3*": "N to 1 Mo", "F*": "F to 1 Si", "HF*": "no bond to the slab", "NH2*": "N to 2 Mo"}, "along_the_path": {"before": {"eV_against_the_top_on_the_structures_mesh": -1.3, "parting_N1–H2_Å": 1.03, "forming_H2–F5_Å": 2.03, "bonded": "N to 1 Mo; F to 1 Si"}, "top": {"eV_against_the_top_on_the_structures_mesh": 0.0, "parting_N1–H2_Å": 1.41, "forming_H2–F5_Å": 1.12, "bonded": "N to 2 Mo; F to 1 Si"}, "after": {"eV_against_the_top_on_the_structures_mesh": -0.52, "parting_N1–H2_Å": 2.79, "forming_H2–F5_Å": 0.95, "bonded": "N to 2 Mo"}}, "at_the_top": {"bonds_to_the_slab_Å": {"N1–Mo(s)": [2.27, 2.33], "F5–Si(s)": [2.15]}, "own_bonds_Å": {"N1–H3": 1.03, "N1–H4": 1.02, "H2–F5": 1.12}, "bader_charge_e": -0.63, "bader_charges_e": {"N1": -1.21, "H2": 0.61, "H3": 0.38, "H4": 0.37, "F5": -0.77}, "work_function_eV": {"clean": 4.92, "with_it": 4.64}, "d_band_centre_of_the_bonded_atoms_when_clean_eV": -0.32, "largest_move_of_a_slab_atom_Å": 0.16, "wavenumbers_cm-1": "552i 109 162 195 262 401 573 651 769 993 1280 1333 1506 3319 3408", "structure_Å": "N1 0.00 0.00 0.98; H2 0.41 1.27 1.45; H3 -0.94 0.14 1.38; H4 0.50 -0.67 1.57; F5 0.64 2.29 1.82; Mo(s) 0.94 0.72 -0.96; Mo(s) -0.82 -1.16 -0.87; Si(s) 1.47 3.12 0.02"}}, "notes_on_the_results": {"doubts": ["The minimum just before the top, with the reactants side by side, lies 0.15 eV below them apart, so the barrier from there is that much higher."]}, "run_times": ["a search for a fragment's poses with the learned potential PET-MAD (58 atoms): 68 s on 16 vCPUs (Intel Xeon).", "a search for a step's saddles with the learned potential PET-MAD (59 atoms): 1,850 s on 16 vCPUs (AMD EPYC).", "rev-vdW-DF2 search for a saddle and its ends in our DFT code, with the learned potential PET-MAD choosing the steps, 2 runs (59 atoms): 334 to 421 s each on 16 vCPUs (AMD EPYC, Intel Xeon).", "rev-vdW-DF2 relaxation of a slab in our DFT code (54 atoms): 20 s on 16 vCPUs (AMD EPYC).", "rev-vdW-DF2 single point on a slab in our DFT code, with a search for lower electronic states, 3 runs (54 to 59 atoms): 14 to 215 s each on 16 vCPUs (AMD EPYC, Intel Xeon).", "r²SCAN+rVV10 single point on a slab in our DFT code, with a search for lower electronic states, 2 runs (54 to 59 atoms): 105 to 128 s each on 16 vCPUs (Intel Xeon).", "optB88-vdW single point on a slab in our DFT code, with a search for lower electronic states, 2 runs (54 to 59 atoms): 19 to 40 s each on 16 vCPUs (AMD EPYC, Intel Xeon).", "RPBE single point on a slab in our DFT code, with a search for lower electronic states, 2 runs (54 to 59 atoms): 16 to 70 s each on 16 vCPUs (AMD EPYC, Intel Xeon).", "searches for saddles and their ends with a learned potential, and not DFT (59 atoms): 32 s on one shared H100.", "rev-vdW-DF2 force constants of an adsorbate by finite differences in our DFT code (59 atoms): 637 s on 16 vCPUs (Intel Xeon)."]}